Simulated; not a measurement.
{"formula": "Ga2AlTe3", "space_group": "C2/m", "property": "large polarons", "method": {"name": "r²SCAN+rVV10, by Fröhlich's model and Feynman's solution of it, from the band masses, the Born charges and the vibrations at Γ, with the response to a field in r²SCAN", "program": "dft", "known_error": "In our tests on six simple semiconductors and halides, the electrons' coupling lay within 20% of the value that follows from measurements in five (listed by Devreese, arXiv:cond-mat/0004497) and was half of it in CuCl (whose measured phonon we took from memory), and holes, edges of d or f bands and compounds of Pb, Bi or Po weren't tested."}, "notes": ["Spin–orbit coupling is left out. Where an edge is made of the levels of Te, other than s levels, it can change that carrier's mass severalfold, and the other values change with the mass.", "Masses are in electron masses, at the polar phonons' energy from each band edge, and α is the Fröhlich coupling. The model leaves out short-range forces, which can trap a carrier whatever its α.", "Here k is in the reciprocal vectors of the cell that is given.", "The remaining notes are on the crystal's structure and ground state.", "The gap in r²SCAN+rVV10 is typically 20 to 30% too narrow, by our tests."], "structure": {"cell": {"a": 17.776, "b": 4.091, "c": 10.638, "beta": 106.62}, "sites": [["Ga", "4i", 0.0625, 0, 0.0847], ["Ga", "4i", 0.3576, 0, 0.5861], ["Al", "4i", 0.2568, 0, 0.7044], ["Te", "4i", 0.0433, 0, 0.3246], ["Te", "4i", 0.342, 0, 0.3282], ["Te", "4i", 0.3471, 0, 0.9498]], "relaxed_in": "r²SCAN+rVV10", "starting_structure": "a calculated one, made by putting other elements into a structure from the Materials Project or the Crystallography Open Database and relaxing it with the learned potential PET-OMat"}, "values": {"electron_frohlich_coupling": 0.276, "electron_polaron_binding_meV": 7.0, "electron_polaron_mass_m_e": 0.26, "hole_frohlich_coupling": null, "hole_polaron_binding_meV": null, "hole_polaron_mass_m_e": null, "mean_longitudinal_polar_phonon_meV": 25}, "ground_state": {"method": "r²SCAN+rVV10", "program": "dft", "energy_above_hull_meV_per_atom": 0, "magnetic_order": "none"}, "notes_on_the_results": {"notes": ["ε∞ is 7.98 and ε₀ is 9.94, and 1/ε∞ − 1/ε₀, as a mean over directions, is 0.0234. The longitudinal polar modes that screen most lie between 18 and 39 meV.", "Electrons, at a point near k = (0.67, 0, 0.23): the conductivity mass is 0.25, and α uses ⟨√m⟩² = 0.26. Summed over the polar modes, α is 0.28, and with a mean phonon of 25 meV the length √(ħ/2mω) is 24.1 Å. The polaron is bound by 7.0 meV, and its mass is 0.26. Another valley at a point near k = (0.82, 0.46, −0.42), 0.10 eV further from the gap, is left out.", "Holes, at the zone-boundary point k = (1, 0, −0.5): the conductivity mass is 0.21, and α uses ⟨√m⟩² = 1.4. Summed over the polar modes, α is 0.69, and with a mean phonon of 25 meV the length √(ħ/2mω) is 10.5 Å. The polaron is bound by 17.4 meV, and its mass is 0.23. With the band's anisotropy, the coupling is taken to add to the polaron's mass as α = 0.52 would in a round band. By direction and band, the masses run from about 0.22 to 34 or more, so one mass stands for them only roughly. None of these numbers for the holes counts as a value, since in some directions their band turns back short of the energy at which its mass is fitted, which can make the conductivity mass several times too light."]}, "run_times": {"this_property": ["r²SCAN+rVV10 finite-difference Γ-point phonons with their ground state (12 atoms, 60 k-points): 2.0 min on 16 vCPUs (AMD EPYC).", "r²SCAN DFPT permittivity and Born charges with their ground state (12 atoms, 60 k-points, further k-points of its own for the field's response): 7.9 min on 4 vCPUs (Intel Xeon Platinum 8124M).", "r²SCAN+rVV10 single point with band energies, 2 runs (12 atoms, 36 k-points): 18 s (bands at 197 k-points) and 18 s (bands at 105 k-points) on 16 vCPUs (AMD EPYC).", "r²SCAN+rVV10 single point with band energies, 2 runs (12 atoms, 36 k-points): 12 s (bands at 1 k-point) and 17 s (bands at 15 k-points) on 4 vCPUs (AMD EPYC).", "Together these used 75 vCPU-minutes."]}}